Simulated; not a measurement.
{"formula": "C13H8Br2INO", "space_group": "P-1", "property": "Bader charges", "method": {"name": "r²SCAN+rVV10, with Bader's analysis of the density", "program": "our DFT code", "known_error": "In our tests on over 100 crystals, our DFT code's and VASP's mean charges of an element differed by 0.01 e in the median, and by about 0.3 e at most, in perchlorates, where our DFT code's match a calculation with all the electrons."}, "notes": ["Sites are numbered by element in the order of the structure's list, and are given only where an element's atoms differ by 0.05 e or more.", "A Bader charge is not an oxidation state: in a salt it's usually smaller, and in an alloy it also counts how the atoms share the space.", "Our own script averages the atoms' charges, and gives any maximum of the density on a bond between two like atoms of a non-metal or metalloid to those atoms.", "The values leave out spin–orbit coupling.", "The remaining notes are on the crystal's structure and ground state.", "In a crystal of molecules, the gap in r²SCAN+rVV10 was typically 35 to 45% narrower than by G₀W₀ in our tests."], "structure": {"cell": {"a": 7.775, "b": 8.466, "c": 11.08, "alpha": 86.81, "beta": 74.64, "gamma": 66.83}, "sites": [["C", "2i", 0.0154, 0.1113, 0.162], ["C", "2i", 0.034, 0.6592, 0.6502], ["C", "2i", 0.0716, 0.165, 0.3573], ["C", "2i", 0.0875, 0.7129, 0.844], ["C", "2i", 0.0945, 0.0508, 0.2618], ["C", "2i", 0.1128, 0.5969, 0.7504], ["C", "2i", 0.2652, 0.9595, 0.4703], ["C", "2i", 0.3157, 0.0391, 0.6664], ["C", "2i", 0.348, 0.9124, 0.5752], ["C", "2i", 0.4081, 0.9872, 0.7631], ["C", "2i", 0.4651, 0.7401, 0.5851], ["C", "2i", 0.4539, 0.3057, 0.3152], ["C", "2i", 0.4795, 0.1839, 0.2255], ["H", "2i", 0.0352, 0.0205, 0.0894], ["H", "2i", 0.0522, 0.5705, 0.5764], ["H", "2i", 0.1737, 0.9134, 0.2636], ["H", "2i", 0.1904, 0.4599, 0.755], ["H", "2i", 0.1558, 0.2073, 0.5812], ["H", "2i", 0.3081, 0.8562, 0.3998], ["H", "2i", 0.4112, 0.2208, 0.1492], ["H", "2i", 0.4892, 0.6451, 0.514], ["O", "2i", 0.2042, 0.2029, 0.6591], ["N", "2i", 0.1491, 0.1158, 0.4605], ["I", "2i", 0.2034, 0.6254, 0.9976], ["Br", "2i", 0.3027, 0.5411, 0.2999], ["Br", "2i", 0.3798, 0.1595, 0.8769]], "relaxed_in": "r²SCAN+rVV10", "starting_structure": "a measured one from the Crystallography Open Database"}, "values": {"mean_charges_e": {"C": 0.11, "H": 0.15, "O": -1.21, "N": -1.34, "I": 0.13, "Br": -0.08}, "charges_of_unlike_sites_e": {"C1": 0.01, "C2": -0.03, "C3": 0.42, "C4": -0.27, "C5": -0.03, "C6": 0.01, "C7": 0.68, "C8": 0.68, "C9": 0.02, "C10": -0.08, "C11": 0.03, "C12": -0.09, "C13": 0.06, "H1": 0.07, "H2": 0.06, "H3": 0.05, "H4": 0.11, "H5": 0.63, "H6": 0.07, "H7": 0.1, "H8": 0.07}, "mean_basin_volumes_Å3": {"C": 9.8, "H": 6.0, "O": 16.8, "N": 14.1, "I": 45.3, "Br": 35.4}}, "ground_state": {"method": "r²SCAN+rVV10", "program": "our DFT code", "energy_above_hull_meV_per_atom": 302, "magnetic_order": "none"}, "notes_on_the_results": {"notes": ["The remaining notes are on the crystal's structure and ground state.", "Its volume ends 7% smaller than in the measured structure from which it began. The calculation leaves out thermal and zero-point expansion."]}, "run_times": {"this_property": ["Our DFT code, r²SCAN+rVV10 single point with Bader charges (52 atoms, 75 k-points): 32 s on 16 vCPUs (AMD EPYC)."]}}